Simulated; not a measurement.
{"formula": "Cr3RhN", "space_group": "Pm-3m", "property": "surface energy and work function", "of": {"face": "(1 1 0)", "terminations": ["2 Cr, with CrRhN at 1.41 Å beneath it as cut", "CrRhN, with 2 Cr at 1.41 Å beneath it as cut"]}, "method": {"name": "r²SCAN on a slab", "program": "dft", "known_error": "In our r²SCAN tests on four faces of Fe and Ni, work functions were 0.25 to 1.0 eV too low, and Fe's mean surface energy matched measurement; other magnets' are untested."}, "notes": ["The slab was started in the crystal's magnetic order, and no other was tried at the face.", "The surface stress is rough: in our test on one face of a metal, it went from 0.8 to 1.9 N/m with the mesh and the thickness.", "The moments are sizes, for each element's outermost atoms, however deep those lie. Each is within a sphere whose radius is about 0.4 of its atom's shortest bond, so a change in that bond at the face changes the value by that alone.", "The cut breaks 27.9 Cr–Cr (2.74 to 2.81 Å), 27.9 Cr–Rh (2.74 to 2.81 Å) and 9.3 Cr–N (1.96 Å) bonds per nm², for the two new faces together.", "The slab's two sides differ, so its energy and stress are their means, and any pair of numbers is in the order of the terminations.", "The slab is bare and stoichiometric. A learned potential (PET-OMat) chose its cut and starting positions, from which r²SCAN relaxed it, with its middle held. A reconstruction may have been missed, and no other thickness was tried.", "The remaining notes are on the crystal's structure and ground state.", "A non-collinear magnetic order, of which none was calculated, may be lower.", "r²SCAN can give a metal moments that are too large, or that the real one lacks, and can choose the wrong order.", "r²SCAN puts the magnetic metals Cr, Fe and Co too low in energy beside many of their compounds, so this crystal's energy above the hull may be too high."], "caution": "Some of these results are doubtful; see the notes after them.", "values": {"mean_surface_energy_J_per_m2": 2.37, "work_function_eV": [4.23, 4.28], "mean_tensile_surface_stress_averaged_over_directions_N_per_m": 2.1, "outer_atoms_move_out_from_slab_middle_A": [{"Cr": 0.02}, {"Cr": -0.15, "N": 0.0, "Rh": -0.25}], "moment_within_spheres_of_topmost_atoms_μB": [{"Cr": 2.94}, {"Cr": 2.41}], "their_moment_within_spheres_in_the_crystal_μB": [{"Cr": 2.32}, {"Cr": 2.32}]}, "structure": {"cell": {"a": 3.927}, "sites": [["Cr", "3c", 0, 0.5, 0.5], ["Rh", "1a", 0, 0, 0], ["N", "1b", 0.5, 0.5, 0.5]], "relaxed_in": "r²SCAN", "starting_structure": "a calculated one from the Materials Project", "slab": {"atoms": 40, "thickness_A": 11.2, "surface_cell": {"a": 5.48, "b": 7.85, "gamma": 92.1}}}, "ground_state": {"method": "r²SCAN", "program": "dft", "energy_above_hull_meV_per_atom": 69, "magnetic_order": "antiferromagnetic"}, "notes_on_the_results": {"notes": ["The final run leaves forces of up to 0.72 eV/Å, so the slab isn't fully relaxed.", "Another cut of this face gives 2.33 J/m².", "The remaining notes are on the crystal's structure and ground state.", "In its magnetic order, a distortion strains the crystal by up to 2.6%, which is averaged out in the structure that is given."]}, "run_times": {"this_property": ["The learned potential PET-OMat, first guess at the structure, which DFT may not use (10 atoms): 8 s on 4 vCPUs (AMD EPYC).", "The learned potential PET-OMat, screening and relaxations of candidate slabs, 3 runs (at most 96 atoms): from 51 s (1 face) to 4.1 min (7 faces) on 16 vCPUs (AMD EPYC), summing to 5.9 min.", "r²SCAN relaxation in a fixed cell, 5 runs (spin-polarised, cell with vacuum): from 63 s (30 atoms, 49 k-points, 6 steps) to 9.3 min (60 atoms, 28 k-points, 9 steps) on 16 vCPUs (AMD EPYC), summing to 17 min.", "r²SCAN single point, 9 runs (spin-polarised): from 28 s (10 atoms, 1,500 k-points) to 5.7 min (60 atoms, 60 k-points, cell with vacuum) on 16 vCPUs (AMD EPYC), summing to 20 min.", "Together these used 11 vCPU-hours.", "These runs were for 5 cuts of its faces together."]}}